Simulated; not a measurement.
{"formula": "Sr3MgNb2O9", "space_group": "P-3m1", "property": "electric field gradients and quadrupole couplings", "method": {"name": "r²SCAN", "program": "dft", "known_error": "In our tests on 74 crystals, 83 quadrupole couplings of various elements lay typically 10% from the measured ones, and within 25% four times in five, though small ones can be far off."}, "notes": ["The gradients are for atoms at rest. Vzz is the tensor's principal value of largest size. A coupling is the size of eQVzz/h, for the isotope's tabulated quadrupole moment Q (Stone, IAEA, INDC(NDS)-0833, 2021). A site's number counts its element's sites in the structure's order.", "The remaining notes are on the crystal's structure and ground state.", "In a wide-gap oxide of Ti, V, Nb, Ta, Mo or W, the gap in r²SCAN is typically 0 to 15% below the measured edge of absorption, by our tests."], "values": {"sites": {"Sr1": {"Vzz_1e21_V_per_m2": -0.66, "asymmetry": 0.0, "isotope": "87Sr", "quadrupole_coupling_size_MHz": 4.88, "highest_NQR_line_MHz": 0.814}, "Sr2": {"Vzz_1e21_V_per_m2": 0.45, "asymmetry": 0.0, "isotope": "87Sr", "quadrupole_coupling_size_MHz": 3.29, "highest_NQR_line_MHz": 0.549}, "Mg": {"Vzz_1e21_V_per_m2": -0.126, "asymmetry": 0.0, "isotope": "25Mg", "quadrupole_coupling_size_MHz": 0.607, "highest_NQR_line_MHz": 0.182}, "Nb": {"Vzz_1e21_V_per_m2": 1.06, "asymmetry": 0.0, "Vzz_axis": "along c", "isotope": "93Nb", "quadrupole_coupling_size_MHz": 8.19, "highest_NQR_line_MHz": 1.36}, "O1": {"Vzz_1e21_V_per_m2": 0.99, "asymmetry": 0.11, "isotope": "17O", "quadrupole_coupling_size_MHz": 0.61, "highest_NQR_line_MHz": 0.183}, "O2": {"Vzz_1e21_V_per_m2": -1.47, "asymmetry": 0.11, "isotope": "17O", "quadrupole_coupling_size_MHz": 0.912, "highest_NQR_line_MHz": 0.273}}}, "structure": {"cell": {"a": 5.66, "c": 6.948}, "sites": [["Sr", "1a", 0, 0, 0], ["Sr", "2d", "1/3", "2/3", 0.3323], ["Mg", "1b", 0, 0, 0.5], ["Nb", "2d", "1/3", "2/3", 0.8189], ["O", "3e", 0.5, 0, 0], ["O", "6i", 0.169, 0.831, 0.6717]], "relaxed_in": "r²SCAN", "starting_structure": "a calculated one, made by putting other elements into a structure from the Materials Project or the Crystallography Open Database and relaxing it with the learned potential PET-OMat"}, "ground_state": {"method": "r²SCAN", "program": "dft", "energy_above_hull_meV_per_atom": 11, "magnetic_order": "none"}, "notes_on_the_results": {"notes": ["By Löwdin's projections, Nb's d orbitals hold 3.11 electrons, and dxy + dx²−y² − (dxz + dyz)/2 − dz² is +0.01, with z along the axis of Vzz. These counts move charge from anions to cations, so they compare only between sites with like neighbours, and to about 0.03 electron. A positive imbalance makes Vzz more positive, but uneven p orbitals, which aren't counted, often outweigh it.", "The remaining notes are on the crystal's structure and ground state.", "The crystal lies 11 meV per atom above another structure of this formula, one from our own calculations in space group P-3c1."]}, "run_times": {"this_property": ["r²SCAN single point with electric field gradients (15 atoms, 243 k-points): 9 s on 4 vCPUs (AMD EPYC).", "r²SCAN single point (15 atoms, 243 k-points): 16 s on 4 vCPUs (AMD EPYC).", "Together these used 1.7 vCPU-minutes."]}}